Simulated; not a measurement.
{"fragment": "Mo(NH2)(HI)I2", "formula": "MoH3NI3", "face": "β-Mo₂N(001)", "about": "Part of a network of reactions for the thermal atomic layer deposition of Mo2N on itself. The slab was cut from the crystal at rev-vdW-DF2's lattice (a = 4.244, c = 7.987 Å), and is 10.3 Å thick, with its lowest 67% of atoms held and Mo and N outermost. In rev-vdW-DF2 it had the lowest surface energy of 12 endings with the film's own formula, of 8 low-index faces that aren't polar, each in its smallest cell. In rev-vdW-DF2's tests of this slab with Cl, CO and an adatom, a finer k-mesh than the energies' moved an energy of adsorption by up to 0.03 eV (1.3%), a wider cell (where the site was the same) by 0.01 eV (0.4%), and more held layers by 0.01 eV (0.6%), where the percentages are of those energies' mean size. In rev-vdW-DF2 3.5% of the bulk crystal's phonon modes are imaginary, down to 125i cm⁻¹, so it may distort, though this slab didn't. By that functional's static energies this ending would take up more N wherever the film is stable, so a lone fragment here binds to a face that would probably be partly covered. Vibrations are taken on a rigid slab, so by the reduced mass the stretch of a bond to one of its N, other than H's, can be a quarter or more too low. The film is taken to be this form of the crystal, though it may grow in another, or be amorphous.", "method": "Plane-wave PAW DFT. rev-vdW-DF2 made the structures and vibrations, from starts that learned potentials proposed, and r²SCAN+rVV10, optB88-vdW and RPBE are single points on those structures. optB88-vdW is close kin to rev-vdW-DF2, so their agreement shows little, and RPBE has no dispersion, so it binds large fragments too weakly. A star marks what is adsorbed. Each fragment is alone in its cell on a clean face, where a film that grows is crowded and rough. Energies are electronic, with no zero-point energy unless they say so. The slab is Mo72N36, with its lowest 72 atoms held, in a cell of 1.08 nm² by 27.5 Å, with a dipole correction. Its k-mesh is 2×2 shifted for structures and 3×3 shifted for energies, which are extrapolated from a Gaussian smearing of 0.2 eV. Each energy had a search for lower electronic states. rev-vdW-DF2's also tested for a magnet, and the other methods have spin only where it found one. Free molecules and solids were relaxed in rev-vdW-DF2 too, in cells and meshes of their own, and each method has one cutoff for them and the slab. Atoms count as bonded within 1.22 times the sum of their covalent radii plus 0.1 Å, and hollows of different stacking aren't told apart. Wavenumbers are with the slab held still, so by the reduced mass the stretch of a bond to one of its atoms is too low, by up to about half where that atom is much the lighter.", "search": "The learned potential PET-MAD relaxed 112 starts, which were made by docking it at random sites. It then tried 96 changes to the lowest. Another learned potential relaxed 144 more starts. DFT relaxed 5 of the proposed structures.", "known_errors": ["Against 9 binding energies of H, O and small molecules on Ru, Rh and Ir, derived from measurements, the mean absolute error was 0.33 eV (29% of the mean size) in rev-vdW-DF2, 0.49 (43%) in r²SCAN+rVV10, 0.33 (29%) in optB88-vdW and 0.29 (25%) in RPBE. In rev-vdW-DF2, all of them were too strong. RPBE's error is mostly that of NH₃ and two alkanes, which it binds too weakly or not at all. In rev-vdW-DF2, 7 differences between them of over 0.2 eV (0.61 on average) were 25% off, and 100% had the right sign. So rev-vdW-DF2 missed our pass mark (0.2 eV and 25%, with differences under 50% off and 85% right in sign). Trends between faces are barely tested. No measured case had a halogen, a precursor or a large ligand, or was on Mo or a compound.", "In all 26 whole reactions that were checked against tabulated enthalpies (of metal halides, carbonyls and RuO₄), all four methods put the way from the gaseous precursor to the film too far uphill, by a mean 1.6 to 1.9 eV a molecule (47% to 57% of the mean size). Their spread doesn't show this error, and how it's shared among the steps is unknown.", "A random 75 early fragments were searched again, about three times as hard and from another seed. In rev-vdW-DF2 that found a state over 0.1 eV lower (3% of a mean formation energy) in 6 of them, by at most 0.8 eV. The larger ones among them had had about 50 to 65 starts on PET-MAD, where later ones have 112."], "first_starts_that_became_something_else_on_PET-MAD": {"Mo(NH2)I3* + H*": 55, "Mo(NH2)I2* + H* + I*": 21, "Mo(NH2)I* + H* + 2 I*": 9, "Mo(NH2)I2* + HI*": 9, "others": 17}, "formation_energy_eV": {"reaction": "Mo(solid) + 3 HI(g) + NH3(g) → Mo(NH2)(HI)I2* + 1.5 H2(g)", "rev-vdW-DF2": -5.03, "r²SCAN+rVV10": -5.54, "optB88-vdW": -5.25, "RPBE": -2.48, "range": "3.06 eV, 67% of their mean size (0.51 eV without RPBE)", "signs": "agree"}, "in_rev-vdW-DF2": {"bonded": "Mo to 3 Mo and 1 N; I to 1 Mo (×2); I to 2 Mo; N to 1 Mo", "bonds_to_the_slab_Å": {"Mo1–N(s)": [2.17], "Mo1–Mo(s)": [2.27, 3.04, 3.06], "I2–Mo(s)": [2.91], "I4–Mo(s)": [2.95], "I5–Mo(s)": [2.87, 3.05], "N6–Mo(s)": [2.14]}, "own_bonds_Å": {"Mo1–I2": 2.84, "I2–H3": 1.77, "Mo1–I4": 2.85, "Mo1–I5": 3.1, "Mo1–N6": 2.16, "N6–H7": 1.02, "N6–H8": 1.02}, "bader_charge_e": -0.71, "bader_charges_e": {"Mo1": 0.81, "I2": -0.03, "H3": -0.14, "I4": -0.45, "I5": -0.43, "N6": -1.18, "H7": 0.36, "H8": 0.35}, "work_function_eV": {"clean": 4.15, "with_it": 3.97}, "d_band_centre_of_the_bonded_atoms_when_clean_eV": -0.32, "largest_move_of_a_slab_atom_Å": 0.24, "wavenumbers_cm-1": "37 42 47 53 79 80 81 90 111 162 170 212 227 345 413 453 479 618 724 757 1405 1492 3336 3420", "poses_and_their_eV_above_it_on_the_structures_mesh": [["Mo to 3 Mo and 1 N; I to 1 Mo (×2); I to 2 Mo; N to 1 Mo", 0.0], ["Mo to 4 Mo; I to 1 Mo (×3); N to 1 Mo", 0.07]], "structure_Å": "Mo1 0.00 0.00 1.60; I2 2.71 0.43 2.30; H3 2.98 -0.65 3.68; I4 0.28 -2.67 2.54; I5 -0.72 2.95 2.23; N6 -2.09 -0.42 1.91; H7 -2.31 -1.23 2.49; H8 -2.60 0.39 2.28; Mo(s) 0.76 -0.70 -0.42; N(s) -0.90 0.96 -0.12; Mo(s) 0.73 2.38 -0.18; Mo(s) -2.34 -0.70 -0.20; Mo(s) 3.70 -0.54 -0.25; Mo(s) 0.62 -3.60 -0.24; Mo(s) -2.30 2.46 -0.34"}, "doubts": ["Some of these results are doubtful; see the notes after them."], "notes_on_the_results": {"doubts": ["In DFT 2 of its 5 starts didn't stay whole, and the lowest of those became Mo(NH2)(HI)* + 2 I*, so this minimum may be a high and short-lived one, whose energy is no guide to how strongly the face binds it."]}, "run_times": ["a search for a fragment's poses with the learned potential PET-MAD (116 atoms): 1,159 s on 16 vCPUs (Intel Xeon).", "relaxations with a learned potential, and not DFT (116 atoms): 30 s on one shared H100.", "rev-vdW-DF2 relaxation of a slab, 6 runs (108 to 116 atoms): 56 to 4,297 s each on 16 vCPUs (AMD EPYC, Intel Xeon).", "rev-vdW-DF2 single point on a slab, with a search for lower electronic states, 4 runs (108 to 116 atoms): 31 to 1,487 s each on 16 vCPUs (AMD EPYC, Intel Xeon).", "r²SCAN+rVV10 single point on a slab, with a search for lower electronic states, 2 runs (108 to 116 atoms): 227 to 281 s each on 16 vCPUs (AMD EPYC).", "optB88-vdW single point on a slab, with a search for lower electronic states, 2 runs (108 to 116 atoms): 72 to 95 s each on 16 vCPUs (Intel Xeon).", "RPBE single point on a slab, with a search for lower electronic states, 2 runs (108 to 116 atoms): 122 to 139 s each on 16 vCPUs (Intel Xeon).", "rev-vdW-DF2 force constants of an adsorbate by finite differences in the DFT code, 2 runs (116 atoms): 538 to 562 s each on 16 vCPUs (AMD EPYC)."]}